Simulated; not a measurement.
{"formula": "PbScInBr6", "space_group": "P312", "property": "band gap under pressure", "method": {"name": "r²SCAN+rVV10, from cells of slightly less and more volume with the shape and atoms relaxed, at 0 K", "program": "dft", "known_error": "In our tests of r²SCAN on nine mostly stiff crystals without moments, the gap's dE/d ln V was on average 1.0 eV from the measured one and its dE/dP 7 meV per GPa, though a soft crystal's error per GPa can be many times that."}, "notes": ["The slopes leave out spin–orbit coupling, which can change them.", "The remaining notes are on the crystal's structure and ground state.", "The gap of a halide in r²SCAN+rVV10 is typically 25 to 35% too narrow, by our tests.", "With spin–orbit coupling a gap in r²SCAN+rVV10 is usually too narrow, so it needn't be nearer the real one than the gap without."], "structure": {"cell": {"a": 7.386, "c": 6.655}, "sites": [["Pb", "1a", 0, 0, 0], ["Sc", "1c", "1/3", "2/3", 0], ["In", "1f", "2/3", "1/3", 0.5], ["Br", "6l", 0.05, 0.3691, 0.2361]], "relaxed_in": "r²SCAN+rVV10", "starting_structure": "a calculated one from the Alexandria database"}, "values": {"gap_slope_with_pressure_meV_per_GPa": -261, "gap_slope_with_log_volume_eV": 4.53, "least_direct_gap_slope_with_log_volume_eV": 4.56, "hydrostatic_bulk_modulus_GPa": 17.4}, "ground_state": {"method": "r²SCAN+rVV10", "program": "dft", "energy_above_hull_meV_per_atom": 44, "band_gap_eV": 2.51, "band_gap_with_spin_orbit_eV": 2.39, "magnetic_order": "none"}, "notes_on_the_results": {"notes": ["With 2% less and more volume (steps of 0.02 in ln V), and the shape and atoms relaxed, the pressure changes by +0.37 and −0.32 GPa, which is a bulk modulus of 17.4 GPa. Each 1% of volume changes a by 0.13% and c by 0.74%.", "The r²SCAN+rVV10 gap changes by −90 meV when squeezed and by +91 meV when stretched, so dE/d ln V is 4.53 eV and dE/dP is −260.6 meV per GPa.", "The least direct gap changes by −90 meV when squeezed and by +92 meV when stretched, so its dE/d ln V is 4.56 eV and its dE/dP is −262.5 meV per GPa."]}, "run_times": {"this_property": ["r²SCAN+rVV10 relaxation in a fixed cell, 7 runs (9 atoms, 150 k-points): from 5 s to 10 s (both of those: 2 steps) on 16 vCPUs, summing to 53 s.", "r²SCAN+rVV10 single point with band energies, 3 runs (9 atoms, 36 k-points): from 14 s (bands at 27 k-points) to 16 s (bands at 28 k-points) on 4 vCPUs (AMD EPYC), summing to 45 s.", "Together these used 17 vCPU-minutes."]}}